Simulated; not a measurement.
{"formula": "Sr6SnO8", "space_group": "Fm-3m", "property": "surface energy and band edges", "of": {"face": "(1 0 0)", "terminations": ["O, with Sr4O2 at 0.40 Å beneath it as cut", "Sr2SnO4, with O at 2.13 Å beneath it as cut"]}, "method": {"name": "r²SCAN on a slab, with HSE06 for the band edges that are marked so", "program": "dft", "known_error": "In our tests on ten faces, ionisation energies were on average 0.4 eV off in HSE06 and 0.8 in r²SCAN, and up to 1.1 and 1.7 too low (MgO), and seven faces' affinities 0.3 and 0.4 eV off on average, and up to 0.9 and 1.2; the surface energy is untested."}, "notes": ["The band edges are the crystal's own, and leave out the face's states in the gap, which either side may hold.", "The cut breaks 11.7 Sr–O (2.53 to 2.57 Å) and 1.9 Sn–O (2.13 Å) bonds per nm², for the two new faces together.", "The slab's two sides differ, so its energy and stress are their means, and any pair of numbers is in the order of the terminations.", "The slab is bare and stoichiometric. A learned potential (PET-OMat) chose its cut and starting positions, from which r²SCAN relaxed it, with its middle held. A reconstruction may have been missed.", "The values leave out spin–orbit coupling.", "The remaining notes are on the crystal's structure and ground state.", "The gap in r²SCAN is typically 20 to 30% too narrow, by our tests."], "values": {"mean_surface_energy_J_per_m2": 0.61, "ionisation_energy_eV": [4.11, 4.53], "electron_affinity_eV": [1.2, 1.62], "ionisation_energy_hse06_eV": [4.82, 5.25], "electron_affinity_hse06_eV": [0.85, 1.28], "filled_surface_states_above_valence_top_eV": 0.37, "mean_tensile_surface_stress_averaged_over_directions_N_per_m": 1.2, "outer_atoms_move_out_from_slab_middle_A": [{"O": -0.27}, {"Sr": 0.12, "Sn": -0.29, "O": -0.07}]}, "structure": {"cell": {"a": 10.135}, "sites": [["Sr", "24d", 0, 0.25, 0.25], ["Sn", "4a", 0, 0, 0], ["O", "8c", 0.25, 0.25, 0.25], ["O", "24e", 0.2105, 0, 0]], "relaxed_in": "r²SCAN", "starting_structure": "a calculated one, made by putting other elements into a structure from the Materials Project or the Crystallography Open Database and relaxing it with the learned potential PET-OMat", "slab": {"atoms": 60, "thickness_A": 20.3, "surface_cell": {"a": 7.17, "b": 7.17, "gamma": 90.0}}}, "ground_state": {"method": "r²SCAN", "program": "dft", "energy_above_hull_meV_per_atom": 31, "magnetic_order": "none"}, "run_times": {"this_property": ["The learned potential PET-OMat, first guess at the structure, which DFT may not use (15 atoms): 9 s on 4 vCPUs (AMD EPYC).", "The learned potential PET-OMat, screening and relaxations of candidate slabs (at most 128 atoms, 7 faces): 2.3 min on 16 vCPUs (Intel Xeon).", "r²SCAN single point, 2 runs (60 atoms, 9 k-points, cell with vacuum): 14 to 18 s each on 16 vCPUs (AMD EPYC).", "r²SCAN single point, 3 runs: from 13 s (15 atoms, 45 k-points) to 41 s (45 atoms, 9 k-points, cell with vacuum) on 4 vCPUs (AMD EPYC), summing to 86 s.", "r²SCAN relaxation in a fixed cell, 2 runs (9 k-points, cell with vacuum): 23 s (45 atoms, 5 steps) and 30 s (60 atoms, 6 steps) on 16 vCPUs (AMD EPYC).", "r²SCAN single point with band energies (60 atoms, 9 k-points, bands at 10 k-points, cell with vacuum): 40 s on 16 vCPUs (AMD EPYC).", "r²SCAN single point with band energies, 2 runs (15 atoms, bands at 1 k-point): 7 s (3×3×3 k-mesh) and 9 s (4×4×4 k-mesh) on 4 vCPUs (AMD EPYC).", "HSE06 single point (15 atoms, 4×4×4 k-mesh): 17 s on 16 vCPUs (AMD EPYC).", "HSE06 single point (45 atoms, 4 k-points, cell with vacuum): 7.2 min on 16 vCPUs (AMD EPYC).", "Together these used 3.3 vCPU-hours."]}}